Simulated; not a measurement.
{"formula": "PrAu2Si2", "space_group": "I4/mmm", "property": "phonon spectrum", "method": {"name": "harmonic phonons by finite displacements in r²SCAN", "program": "Our DFT code for the forces and phonopy 4.13 for the interpolation, with our own scripts for the force constants and sums", "known_error": "In our tests on crystals that r²SCAN makes metals without moments, the entropy at 298 K was typically 2% from the measured one and at worst 13% too low (13 crystals), the highest optical frequency at Γ, without any longitudinal shift, typically 4% and at worst 14% (14), and the zone's boundary wasn't tested."}, "notes": ["The force constants are from frozen waves at 10 distinct wavevectors, on a superlattice that is at least 12 Å across.", "The electrons are smeared by 0.15 eV, which weakens any anomaly that comes from the Fermi surface.", "The sums over the modes are given whether or not the crystal survives to each temperature, and leave out anharmonicity, thermal expansion and the electrons' part.", "The sums also lack the part of the 4f electrons that are held in the core.", "The k-points can move a metal's low modes far: in our tests a denser mesh raised one by half in one metal, and made a large imaginary one real in another.", "An instability that the Fermi surface causes between the calculated wavevectors could be missed, as could a weak one to a uniform strain.", "The Debye temperature is that of a Debye spectrum with the same mean frequency, and can lie far from the usual one, which rests on the sound waves.", "The dispersion's lines are in the reciprocal axes of the conventional cell, and run from Γ up to the wave that doubles the primitive cell. A point with * is interpolated, which is least sure for the lowest branches, and can make a real mode imaginary.", "Wavevectors q are in the reciprocal axes of the conventional cell.", "Our tests of these vibrations against measurement had no crystal with a partly filled 4f shell in the core.", "The values leave out spin–orbit coupling.", "The remaining notes are on the crystal's structure and ground state.", "Pr is calculated as trivalent, with its 4f electrons held in the core, so their moment and levels are left out. Its PAW file is pslibrary's, regenerated with an added f projector that was set by agreement with VASP.", "The ground state's values with spin–orbit coupling are our DFT code's without it, plus the changes that VASP finds in r²SCAN, since our DFT code can't add it with our PAW files that hold 4f electrons in the core."], "values": {"has_imaginary_modes": false, "highest_frequency_cm-1": 422, "optical_frequencies_at_gamma_cm-1": [57, 67, 67, 93, 93, 120, 198, 226, 226, 266, 266, 422], "frequencies_at_zone_boundary_cm-1": {"q = (1/2, 0, 1/2)": [49, 52, 61, 63, 78, 79, 101, 114, 120, 227, 245, 250, 280, 293, 406], "q = (0, 0, 1)": [51, 51, 60, 60, 68, 82, 95, 95, 112, 236, 236, 259, 259, 261, 386], "q = (1/2, 1/2, 0)": [52, 59, 59, 67, 73, 94, 106, 109, 120, 232, 263, 278, 281, 303, 414]}, "dispersion_cm-1": {"(ζ, 0, 0)": {"ζ = 0": [0, 0, 0, 57, 67, 67, 93, 93, 120, 198, 226, 226, 266, 266, 422], "ζ = 1/4*": [34, 43, 53, 62, 68, 74, 99, 103, 116, 208, 231, 245, 259, 281, 420], "ζ = 1/2": [56, 58, 59, 62, 69, 83, 101, 113, 118, 230, 246, 249, 271, 294, 408], "ζ = 3/4*": [54, 55, 63, 68, 69, 80, 94, 108, 113, 241, 247, 256, 266, 269, 392], "ζ = 1": [51, 51, 60, 60, 68, 82, 95, 95, 112, 236, 236, 259, 259, 261, 386]}, "(ζ, ζ, 0)": {"ζ = 0": [0, 0, 0, 57, 67, 67, 93, 93, 120, 198, 226, 226, 266, 266, 422], "ζ = 1/8*": [31, 32, 51, 55, 68, 69, 96, 97, 118, 203, 231, 234, 268, 269, 421], "ζ = 1/4": [47, 53, 55, 68, 73, 81, 102, 103, 116, 215, 244, 253, 275, 277, 419], "ζ = 3/8*": [51, 58, 63, 63, 74, 92, 106, 107, 118, 227, 257, 273, 278, 294, 416], "ζ = 1/2": [52, 59, 59, 67, 73, 94, 106, 109, 120, 232, 263, 278, 281, 303, 414]}, "(0, 0, ζ)": {"ζ = 0": [0, 0, 0, 57, 67, 67, 93, 93, 120, 198, 226, 226, 266, 266, 422], "ζ = 1/4*": [21, 21, 34, 59, 66, 66, 93, 93, 120, 207, 229, 229, 265, 265, 419], "ζ = 1/2": [37, 37, 59, 64, 65, 65, 94, 94, 119, 228, 234, 234, 263, 263, 408], "ζ = 3/4*": [48, 48, 62, 62, 67, 76, 95, 95, 115, 236, 236, 251, 260, 260, 394], "ζ = 1": [51, 51, 60, 60, 68, 82, 95, 95, 112, 236, 236, 259, 259, 261, 386]}}, "density_of_states": {"bin_width_cm-1": 25, "percent_of_modes": [0, 4, 29, 11, 16, 0, 0, 0, 2, 10, 14, 7, 0, 0, 0, 1, 6]}, "mean_frequency_cm-1": 160, "mean_frequency_by_element_cm-1": {"Pr": 105, "Au": 73, "Si": 275}, "debye_temperature_of_the_mean_frequency_K": 307, "widest_gap_cm-1": 83, "branch_groups": [{"branches": 9, "range_cm-1": [0, 122], "kinetic_energy_percent": {"Au": 64, "Pr": 33}}, {"branches": 5, "range_cm-1": [198, 303], "kinetic_energy_percent": {"Si": 95}}, {"branches": 1, "range_cm-1": [386, 422], "kinetic_energy_percent": {"Si": 100}}], "zero_point_energy_meV_per_atom": 29.8, "vibrational_free_energy_meV_per_atom": {"50 K": 29, "100 K": 23, "200 K": -1, "298 K": -35, "600 K": -184, "1000 K": -440}, "vibrational_entropy_J_per_K_mol_atoms": {"50 K": 6.5, "100 K": 15.7, "200 K": 29.1, "298 K": 38.1, "600 K": 54.9, "1000 K": 67.5}, "isochoric_heat_capacity_J_per_K_mol_atoms": {"50 K": 10.2, "100 K": 16.5, "200 K": 21.7, "298 K": 23.3, "600 K": 24.5, "1000 K": 24.8}, "isochoric_specific_heat_at_298_K_J_per_g_K": 0.197, "mean_on_site_force_constant_N_per_m": {"Pr": 98, "Au": 78, "Si": 134}, "rms_displacement_along_one_axis_at_298_K_Å": {"Pr": 0.079, "Au": 0.098, "Si": 0.083}, "rms_displacement_along_one_axis_at_0_K_Å": {"Pr": 0.035, "Au": 0.036, "Si": 0.05}, "rms_displacement_by_axis_at_298_K_Å": {"Pr": {"c": 0.079, "perpendicular to c": 0.079}, "Au": {"c": 0.101, "perpendicular to c": 0.096}, "Si": {"c": 0.078, "perpendicular to c": 0.086}}}, "structure": {"cell": {"a": 4.329, "c": 10.248}, "sites": [["Pr", "2a", 0, 0, 0], ["Au", "4d", 0, 0.5, 0.25], ["Si", "4e", 0, 0, 0.3853]], "relaxed_in": "r²SCAN", "starting_structure": "a measured one from the Crystallography Open Database"}, "ground_state": {"method": "r²SCAN", "program": "our DFT code", "energy_above_hull_meV_per_atom": 0, "magnetic_order_without_4f_moments": "none"}, "notes_on_the_results": {"notes": ["The zone's boundary is listed only where a wave doubles the cell. The softest mode there has 86% of its kinetic energy on Au and 14% on Pr, and moves the atoms mostly along c. Au moves furthest."]}, "run_times": {"this_property": ["Our DFT code, r²SCAN single point (5 atoms, 1,024 k-points): 37 s on 4 vCPUs (Intel Xeon).", "Our DFT code, r²SCAN single point, 35 runs: from 16 s (5 atoms, 1,024 k-points) to 3.2 min (20 atoms, 256 k-points) on 16 vCPUs (Intel Xeon), summing to 41 min.", "phonopy, phonon spectrum and thermal properties from given force constants (5 atoms): 2 s on 4 vCPUs (AMD EPYC).", "phonopy, phonon density of states from given force constants (5 atoms): 2 s on 4 vCPUs (AMD EPYC).", "phonopy, phonon dispersion from given force constants (5 atoms): 2 s on 4 vCPUs (AMD EPYC).", "Together these used 11 vCPU-hours."]}}